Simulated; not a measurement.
{"formula": "BaCu(SeO3)2", "space_group": "P2_1/c", "property": "band gap and magnetic moments under pressure", "method": {"name": "r²SCAN, from cells of slightly less and more volume with the shape and atoms relaxed, at 0 K", "program": "dft", "known_error": "In our tests of r²SCAN on nine mostly stiff crystals without moments, the gap's dE/d ln V was on average 1.0 eV from the measured one and its dE/dP 7 meV per GPa, though a soft crystal's error per GPa can be many times that, and those tests say nothing of a magnet's slopes."}, "notes": ["The remaining notes are on the crystal's structure and ground state.", "A real form can lie above another if it is made at high pressure or temperature. DFT can also misrank two forms, as r²SCAN puts rutile above anatase, and hcp Co above bcc.", "r²SCAN binds monovalent Cu in oxides too weakly against divalent Cu and the metal, by about 0.1 eV for each Cu atom in our test against measurement. So it makes Cu₂O unstable against CuO and Cu, though the real one is stable.", "r²SCAN can choose the wrong magnetic order, or give one to a crystal that really has none."], "caution": "Some of these results are doubtful; see the notes after them.", "structure": {"cell": {"a": 5.301, "b": 13.246, "c": 8.914, "beta": 89.95}, "sites": [["Ba", "4e", 0.2295, 0.201, 0.3089], ["Cu", "4e", 0.2265, 0.6332, 0.9011], ["Se", "4e", 0.2656, 0.6381, 0.5357], ["Se", "4e", 0.3118, 0.0091, 0.7096], ["O", "4e", 0.0849, 0.7294, 0.4515], ["O", "4e", 0.2055, 0.593, 0.1096], ["O", "4e", 0.2162, 0.1148, 0.6232], ["O", "4e", 0.2842, 0.6953, 0.7088], ["O", "4e", 0.3705, 0.5048, 0.8306], ["O", "4e", 0.4431, 0.1607, 0.0287]], "relaxed_in": "r²SCAN", "starting_structure": "a calculated one from the Materials Project"}, "values": {"gap_slope_with_pressure_meV_per_GPa": 17.3, "gap_slope_with_log_volume_eV": -0.66, "least_direct_gap_slope_with_log_volume_eV": 1.54, "log_moment_slope_with_log_volume": 0.02, "hydrostatic_bulk_modulus_GPa": 38.0}, "ground_state": {"method": "r²SCAN", "program": "dft", "energy_above_hull_meV_per_atom": 6, "band_gap_eV": 1.53, "magnetic_order": "ferromagnetic", "kind_of_order_is_decided_in_this_method": false}, "notes_on_the_results": {"notes": ["With 2% less and more volume (steps of 0.02 in ln V), and the shape and atoms relaxed, in the same magnetic order, the pressure changes by +0.80 and −0.72 GPa, which is a bulk modulus of 38.0 GPa. Each 1% of volume changes a by 0.53%, b by 0.28% and c by 0.19%, and the angles too.", "The r²SCAN gap changes by +12 meV when squeezed and by −14 meV when stretched, so dE/d ln V is −0.66 eV and dE/dP is 17.3 meV per GPa.", "The least direct gap changes by −34 meV when squeezed and by +27 meV when stretched, so its dE/d ln V is 1.54 eV and its dE/dP is −40.5 meV per GPa.", "The integral of the spin density's size, which is 0.11 μB per atom, changes by −0.04% when squeezed and by +0.03% when stretched, so d ln m/d ln V is 0.02. The net moment doesn't change.", "A slope of under 1 eV in the volume is within the method's error, so even its sign is unsure.", "The remaining notes are on the crystal's structure and ground state.", "The crystal lies 6 meV per atom above another structure of this formula, a measured one (COD 1529833) in space group C2/c.", "The magnetic order is undecided, since the lowest states are too close to rank with confidence.", "Without a U, the gap in r²SCAN of a compound with moments on an open d shell can be several times too narrow."]}, "run_times": {"this_property": ["r²SCAN relaxation in a fixed cell, 7 runs (40 atoms, 60 k-points, spin-polarised): from 63 s (3 steps) to 4.7 min (8 steps) on 16 vCPUs, summing to 20 min.", "r²SCAN single point with band energies, 3 runs (40 atoms, 60 k-points, spin-polarised): from 62 s (bands at 38 k-points) to 82 s (bands at 39 k-points) on 16 vCPUs (Intel Xeon), summing to 3.6 min.", "Together these used 6.3 vCPU-hours."]}}